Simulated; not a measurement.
{"formula": "Ag2TeSe2S", "space_group": "Cmc2_1", "property": "lattice thermal conductivity", "of": {"temperature_K": 300}, "method": {"name": "harmonic phonons by finite displacements in r²SCAN+rVV10", "program": "Our DFT code for the forces and phonopy 4.13 for the interpolation, with our own scripts for the force constants and sums", "known_error": "In our tests of r²SCAN, 11 of 136 crystals with a measured structure had an imaginary mode, and in 7 crystals whose lowest mode was at 20i to 73i cm⁻¹, VASP's lay within 9 cm⁻¹ of it."}, "notes": ["Wavevectors q are in the reciprocal axes of the conventional cell.", "The values leave out spin–orbit coupling.", "The remaining notes are on the crystal's structure and ground state.", "r²SCAN+rVV10 puts Cu's and Ag's filled d levels too high, so such a compound's gap is typically 0.6 to 1.1 eV too narrow, and can close."], "caution": "The crystal's structure or ground state is in some doubt; see the notes after the results.", "structure": {"cell": {"a": 11.324, "b": 8.804, "c": 6.571}, "sites": [["Ag", "8b", 0.1424, 0.1488, 0], ["Te", "4a", 0, 0.2918, 0.4685], ["Se", "8b", 0.1824, 0.1361, 0.3963], ["S", "4a", 0, 0.3232, 0.8306]], "relaxed_in": "r²SCAN+rVV10", "starting_structure": "a calculated one from the Alexandria database"}, "values": {"conductivity_W_per_m_K": null}, "ground_state": {"method": "r²SCAN+rVV10", "program": "our DFT code", "energy_above_hull_meV_per_atom": 63, "magnetic_order": "none"}, "notes_on_the_results": {"notes": ["No conductivity was calculated, since the Boltzmann equation needs every phonon to be real.", "There are imaginary modes at 1 of the 6 wavevectors that were calculated. The lowest calculated mode is 27i cm⁻¹ at the zone-boundary point q = (1, 0, 0). It has 34% of its kinetic energy on Se, 32% on Te and 26% on Ag. So the crystal would distort at 0 K, unless zero-point motion prevents it. Heat can make such a structure stable, which harmonic phonons can't show.", "The remaining notes are on the crystal's structure and ground state.", "Another structure of this formula, one from OQMD in space group Cc, lies 60 meV per atom below the crystal."]}, "run_times": {"this_property": ["Our DFT code, r²SCAN+rVV10 single point (12 atoms, 128 k-points): 33 s on 4 vCPUs (AMD EPYC).", "Our DFT code, r²SCAN+rVV10 single point, 86 runs: from 15 s (12 atoms, 128 k-points) to 1.7 min (24 atoms, 64 k-points) on 16 vCPUs, summing to 66 min.", "Our DFT code, r²SCAN DFPT permittivity and Born charges with their ground state (12 atoms, 72 k-points, further k-points of its own for the field's response): 70 s on 16 vCPUs (Intel Xeon).", "phonopy, phonon spectrum and thermal properties from given force constants (12 atoms): 3 s on 4 vCPUs (AMD EPYC).", "phonopy, phonon density of states from given force constants (12 atoms): 2 s on 4 vCPUs (AMD EPYC).", "Together these used 18 vCPU-hours."]}}